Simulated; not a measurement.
{"formula": "TlLaP2Se6", "space_group": "P2_1/c", "property": "refractive index and optical absorption", "method": {"name": "r²SCAN+rVV10 by independent particles, moved to HSE06's gap, without excitons, local fields, phonons or spin–orbit coupling", "program": "dft", "known_error": "In our tests on 54 crystals with direct gaps over 1.2 eV, it missed the refractive index measured below the gap by 3% on average, while Abbe numbers were about a quarter too high, and absorption near the edge was often only half the measured."}, "notes": ["The onsets share the error of HSE06's gap. In our tests on 150 semiconductors to which it gave 1 to 4 eV, HSE06 missed the measured gap by 0.3 eV on average, and was up to about 1 eV too narrow in ionic ones.", "Coordinates of k are in the reciprocal axes of the conventional cell.", "The remaining notes are on the crystal's structure and ground state.", "The gap in r²SCAN+rVV10 is typically 20 to 30% too narrow, by our tests."], "caution": "The crystal's structure or ground state is in some doubt; see the notes after the results.", "structure": {"cell": {"a": 12.327, "b": 7.774, "c": 11.921, "beta": 110.02}, "sites": [["Tl", "4e", 0.1302, 0.0924, 0.3759], ["La", "4e", 0.3479, 0.6042, 0.5944], ["P", "4e", 0.2047, 0.6177, 0.265], ["P", "4e", 0.3198, 0.0988, 0.7526], ["Se", "4e", 0.1037, 0.5181, 0.3673], ["Se", "4e", 0.1219, 0.7091, 0.082], ["Se", "4e", 0.2064, 0.2101, 0.1372], ["Se", "4e", 0.3271, 0.6863, 0.8638], ["Se", "4e", 0.4071, 0.1945, 0.935], ["Se", "4e", 0.4452, 0.5219, 0.1816]], "relaxed_in": "r²SCAN+rVV10", "starting_structure": "a calculated one from the Materials Project"}, "values": {"refractive_index_at_long_wavelengths": 2.72, "electronic_permittivity": 7.43, "refractive_index_at_589_nm": 2.98, "refractive_index_at_589_nm_by_polarisation": {"along b": 2.92, "at 8° from a": 2.93, "nearly perpendicular to the ab plane": 3.09}, "birefringence_at_long_wavelengths": 0.149, "birefringence_at_589_nm": 0.174, "abbe_number": null, "onset_of_direct_absorption_at_1_per_μm_eV": 2.73, "onset_above_band_gap_eV": 0.15, "onset_of_direct_absorption_at_10_per_μm_eV": 3.09, "direct_absorption_at_589_nm_per_μm": 0, "efficiency_of_an_ideal_solar_cell_0.5_μm_thick_by_direct_absorption_percent": 7.9}, "ground_state": {"method": "r²SCAN+rVV10", "program": "dft", "energy_above_hull_meV_per_atom": 0, "magnetic_order": "none"}, "notes_on_the_results": {"notes": ["Every transition is moved up by 0.50 eV, which makes the least direct gap 2.69 eV, as in HSE06. The band gap in HSE06 is 2.58 eV, and without phonons nothing is absorbed between the two.", "The transition across r²SCAN+rVV10's least direct gap, at a point near k = (0.11, 0.11, 0.22), is weak: its Kane energy 2|p|²/m is 0.12 eV, as a mean over polarisations. The first transition at that point whose mean Kane energy is 1 eV or more lies 0.99 eV higher.", "Some polarisation reaches 1 per μm at 2.70 eV, and at 2.79 eV all of them do, a spread of 0.09 eV. The first polarisation lies along b and the last nearly perpendicular to the bc plane, 90° apart.", "Up to 10 eV, the mean ε₂, smoothed by 0.1 eV, has a peak of 12 at 4.8 eV.", "The mean index rises by 0.2732 from 656 to 486 nm, for an Abbe number of 7.3, which doesn't count, since the crystal absorbs at or near those wavelengths.", "Sunlight (AM1.5G) offers 5.2 mA/cm² above the band gap of 2.58 eV, of which a film 500 nm thick on a mirror, with no reflection at its front, absorbs 3.8 by direct transitions. With only the radiative loss of a perfect absorber with that gap, a film's efficiency would be 7.9%.", "Local fields, which are strong in a molecule or a molecular ion, would lower the index most along its bonds, and can halve the birefringence. If p, d or f levels of Tl form a band edge, spin–orbit coupling mixes them, which can brighten a weak or forbidden transition, though not one that parity forbids, and can shrink the spread between polarisations. r²SCAN+rVV10 misplaces the f levels of La, so the transitions from or to them are unreliable.", "The remaining notes are on the crystal's structure and ground state.", "Learned potentials relaxed some other structures of this formula and put them higher, and DFT didn't calculate them, so one may still be lower."]}, "run_times": {"this_property": ["HSE06 single point with band energies (40 atoms, 9 k-points, bands at 10 k-points): 87 s on 32 vCPUs (Intel Xeon).", "r²SCAN+rVV10 single point with independent-particle optics (40 atoms, 18 k-points, 499 bands, k·p interpolation between the k-points): 4.0 min on 16 vCPUs (Intel Xeon).", "r²SCAN+rVV10 single point with independent-particle optics (40 atoms, 18 k-points, 1 k-point for the optics, 119 empty bands): 72 s on 16 vCPUs (Intel Xeon).", "Together these used 2.2 vCPU-hours."]}}